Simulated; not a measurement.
{"material": "amorphous Ca₀.₇Nb₀.₃O₁.₄₅ on InGaP₂", "family": "amorphous insulators on silicon, germanium and other cubic channels", "design": {"channel": "InGaP2", "host": "Ca", "guest": "Nb", "share": 0.3, "nitrogen": 0}, "what": "one cell of amorphous Ca₀.₇Nb₀.₃O₁.₄₅", "formula": "Ca28Nb12O58", "method": "Quenched from the melt with the learned potential PET-MAD, which also gave the vibrations, and relaxed with its cell in r²SCAN (our DFT code). The gap with vibrations is from one snapshot, so its difference from the gap at rest is noisy. A gap is at Γ. It passes over one filled level for every 20 anions, and up to as many empty ones that are spread over fewer than ten atoms. Our DFT code is version 0.2.0, and VASP is version 6.6.1, in our patched build r10. PET-MAD gives forces in two ways, as the gradient of its energy and by a quicker direct prediction, which needn't agree with it. This cell was quenched with the gradient, and the glasses in the method's own check against measurements with the direct forces. The optical permittivity is from r²SCAN in VASP.", "check_against_measurements": {"summary": "This method failed its check, against internal photoemission from one group on 12 channels and photoemission from seven groups on silicon. Between channels, a change in the insulator's conduction edge over the channel's valence edge was 0.68 eV off (root mean square), where 0.5 was allowed and predicting no change gives 0.70. A change of insulator was 0.69 eV off for electrons, against 0.64, and 0.87 for holes, against 0.92. Without silica, both were about twice as far off as predicting no change. Against internal photoemission, the conduction edges of insulators other than silica lay 0.5 eV too low on silicon, on average, and 0.5 eV too high on germanium. Barriers for holes were 0.7 eV too high on average, and Al₂O₃'s and HfO₂'s on silicon 0.9 to 2.3 eV too high. Nine of the alloy channels weren't compared, SiGe among them. The channel's gap, which the barrier for electrons subtracts, is unchecked, as are the density, the permittivity and the bonds.", "properties": {}}, "caveats": ["By our own rule, a cell is partly crystallised if its cations' strongest Bragg peak is over half a perfect crystal's. Glassy ones have 0.15 to 0.4 of it, and some lie between.", "The hybrid's gaps of these glasses can miss those of real films by about 2 eV either way. Silica's is 9.9 eV against a measured 8.9 (Afanas'ev and Stesmans, 2000)."], "quench_ps": 13.8, "partly_crystallised": false, "density_g_cm3": 3.334, "optical_permittivity_zz": 3.259, "gap_ev": {"r2scan": 4.082, "hse06": 5.071, "dielectric_dependent_pbe0": 6.301, "dielectric_dependent_pbe0_with_vibrations": 5.972}, "cations": {"Ca": {"anions_around": 5.714, "median_bond_angstrom": 2.348}, "Nb": {"anions_around": 4.667, "median_bond_angstrom": 1.893}}, "largest_force_left_ev_angstrom": 0.038, "structure_from_learned_potential": {"lattice_angstrom": [[11.654, 0.0, 0.0], [0.0, 11.654, 0.0], [0.0, 0.0, 11.654]], "sites_fractional": [["Ca", 0.8026, 0.0607, 0.807], ["Ca", 0.7555, 0.0498, 0.3347], ["Ca", 0.2542, 0.417, 0.3195], ["Nb", 0.2052, 0.1068, 0.3257], ["Ca", 0.4772, 0.1412, 0.2934], ["O", 0.4225, 0.9084, 0.0469], ["O", 0.1164, 0.3301, 0.7362], ["Ca", 0.9282, 0.5364, 0.4498], ["O", 0.8318, 0.5892, 0.2784], ["O", 0.6454, 0.2436, 0.6556], ["O", 0.6012, 0.0042, 0.4488], ["O", 0.9616, 0.7257, 0.4417], ["O", 0.4222, 0.5127, 0.3575], ["Ca", 0.6324, 0.664, 0.3493], ["O", 0.9127, 0.9736, 0.2402], ["O", 0.2107, 0.7711, 0.4685], ["O", 0.5981, 0.6831, 0.7664], ["O", 0.5127, 0.2262, 0.946], ["Nb", 0.4739, 0.4229, 0.4786], ["O", 0.1676, 0.8684, 0.9897], ["Nb", 0.3184, 0.8162, 0.9772], ["O", 0.4695, 0.7928, 0.5064], ["Ca", 0.0809, 0.9439, 0.1485], ["O", 0.7779, 0.2287, 0.4227], ["Ca", 0.4912, 0.3969, 0.0414], ["O", 0.1034, 0.1398, 0.4451], ["Ca", 0.9913, 0.0418, 0.5796], ["Ca", 0.4055, 0.6051, 0.1827], ["O", 0.8686, 0.935, 0.4616], ["O", 0.3902, 0.2212, 0.7008], ["O", 0.8779, 0.1808, 0.658], ["O", 0.6937, 0.7455, 0.5234], ["O", 0.2497, 0.6932, 0.2512], ["Nb", 0.7063, 0.6251, 0.8831], ["O", 0.0317, 0.7825, 0.2455], ["Ca", 0.5746, 0.8656, 0.8272], ["Ca", 0.9521, 0.226, 0.0776], ["Nb", 0.8921, 0.8379, 0.331], ["O", 0.9246, 0.9401, 0.732], ["O", 0.3435, 0.6583, 0.999], ["Ca", 0.2354, 0.1935, 0.5805], ["O", 0.8139, 0.6145, 0.7609], ["O", 0.7727, 0.1855, 0.0035], ["O", 0.0971, 0.319, 0.9762], ["Ca", 0.3261, 0.8338, 0.6268], ["Ca", 0.3644, 0.8327, 0.3434], ["Ca", 0.4135, 0.0908, 0.84], ["Ca", 0.6095, 0.8577, 0.1278], ["O", 0.9902, 0.1199, 0.9049], ["O", 0.7444, 0.8158, 0.2785], ["Ca", 0.6685, 0.348, 0.3032], ["O", 0.4799, 0.9605, 0.6634], ["O", 0.1071, 0.1419, 0.1856], ["O", 0.3034, 0.2251, 0.2661], ["O", 0.1369, 0.813, 0.7024], ["O", 0.8364, 0.3671, 0.1739], ["Ca", 0.6678, 0.5722, 0.6185], ["Ca", 0.4974, 0.1346, 0.5655], ["Nb", 0.1282, 0.697, 0.3547], ["O", 0.6302, 0.5101, 0.1677], ["O", 0.3701, 0.8236, 0.8258], ["O", 0.3164, 0.3673, 0.504], ["O", 0.0287, 0.5778, 0.617], ["O", 0.5264, 0.2775, 0.4237], ["Ca", 0.432, 0.6064, 0.8171], ["Nb", 0.5971, 0.8822, 0.5551], ["Ca", 0.2933, 0.4117, 0.6945], ["Nb", 0.1364, 0.6554, 0.7045], ["O", 0.6088, 0.4966, 0.9001], ["O", 0.8316, 0.4239, 0.5984], ["O", 0.4921, 0.4714, 0.6372], ["O", 0.3364, 0.0853, 0.4401], ["O", 0.0976, 0.589, 0.8433], ["O", 0.5041, 0.7528, 0.2417], ["O", 0.2443, 0.1416, 0.919], ["O", 0.3126, 0.43, 0.128], ["O", 0.8289, 0.5651, 0.9973], ["Ca", 0.2467, 0.2443, 0.084], ["Ca", 0.8558, 0.8002, 0.6266], ["Ca", 0.5274, 0.3383, 0.7848], ["Nb", 0.1155, 0.2051, 0.8448], ["O", 0.5692, 0.2592, 0.1605], ["O", 0.697, 0.9142, 0.6833], ["O", 0.6246, 0.0463, 0.1787], ["O", 0.2285, 0.9586, 0.2714], ["O", 0.6138, 0.0245, 0.9282], ["O", 0.1039, 0.5381, 0.3703], ["Ca", 0.2146, 0.4936, 0.9745], ["Ca", 0.9555, 0.4685, 0.7588], ["O", 0.1362, 0.0939, 0.7159], ["Ca", 0.079, 0.9439, 0.8302], ["Nb", 0.7799, 0.2725, 0.5771], ["Nb", 0.7889, 0.5148, 0.1461], ["Nb", 0.6271, 0.1447, 0.0422], ["O", 0.2882, 0.616, 0.6803], ["O", 0.3673, 0.4353, 0.8703], ["O", 0.6339, 0.4841, 0.4471], ["O", 0.6727, 0.7561, 0.9692]]}, "structure_after_r2scan": {"lattice_angstrom": [[11.683, 0.212, 0.044], [0.212, 11.787, -0.005], [0.044, -0.005, 11.453]], "sites_fractional": [["Ca", 0.7859, 0.0604, 0.7986], ["Ca", 0.7518, 0.0504, 0.3386], ["Ca", 0.2562, 0.4184, 0.3226], ["Nb", 0.208, 0.1089, 0.3273], ["Ca", 0.4794, 0.1474, 0.2983], ["O", 0.4361, 0.9014, 0.0143], ["O", 0.1198, 0.3123, 0.7299], ["Ca", 0.9339, 0.537, 0.4438], ["O", 0.8327, 0.5887, 0.2713], ["O", 0.6548, 0.2309, 0.6678], ["O", 0.5974, 0.0025, 0.4539], ["O", 0.9597, 0.7252, 0.435], ["O", 0.415, 0.5168, 0.3611], ["Ca", 0.643, 0.6658, 0.3413], ["O", 0.9103, 0.979, 0.2368], ["O", 0.2021, 0.7777, 0.468], ["O", 0.5943, 0.6849, 0.7666], ["O", 0.5149, 0.2276, 0.9499], ["Nb", 0.4724, 0.4267, 0.4813], ["O", 0.1727, 0.871, 0.9887], ["Nb", 0.3206, 0.8105, 0.9681], ["O", 0.454, 0.8055, 0.5205], ["Ca", 0.083, 0.9539, 0.146], ["O", 0.7789, 0.225, 0.4261], ["Ca", 0.4929, 0.3994, 0.0437], ["O", 0.1044, 0.1382, 0.4495], ["Ca", 0.9945, 0.035, 0.5788], ["Ca", 0.4097, 0.6077, 0.1857], ["O", 0.8684, 0.9356, 0.461], ["O", 0.3915, 0.2257, 0.706], ["O", 0.8887, 0.1802, 0.6588], ["O", 0.6848, 0.7476, 0.5212], ["O", 0.253, 0.701, 0.2481], ["Nb", 0.7036, 0.6225, 0.8801], ["O", 0.0356, 0.7904, 0.2389], ["Ca", 0.5665, 0.8646, 0.8376], ["Ca", 0.9521, 0.2239, 0.0798], ["Nb", 0.8932, 0.8422, 0.3255], ["O", 0.9157, 0.9418, 0.7284], ["O", 0.3471, 0.656, 0.9989], ["Ca", 0.232, 0.1928, 0.5867], ["O", 0.8123, 0.6173, 0.7554], ["O", 0.774, 0.1871, 0.0046], ["O", 0.0942, 0.3164, 0.9721], ["Ca", 0.3058, 0.8693, 0.6287], ["Ca", 0.3617, 0.8333, 0.3477], ["Ca", 0.4199, 0.0946, 0.8443], ["Ca", 0.6085, 0.8608, 0.127], ["O", 0.9996, 0.1118, 0.9133], ["O", 0.7472, 0.8196, 0.2731], ["Ca", 0.6724, 0.35, 0.3061], ["O", 0.4738, 0.971, 0.6768], ["O", 0.1093, 0.1474, 0.1889], ["O", 0.3042, 0.2258, 0.2684], ["O", 0.127, 0.8068, 0.7007], ["O", 0.8394, 0.3646, 0.1777], ["Ca", 0.6682, 0.5728, 0.615], ["Ca", 0.4995, 0.1396, 0.5706], ["Nb", 0.129, 0.7018, 0.3501], ["O", 0.6317, 0.5111, 0.166], ["O", 0.3582, 0.8035, 0.8115], ["O", 0.32, 0.3665, 0.5071], ["O", 0.0264, 0.5719, 0.6135], ["O", 0.5312, 0.2814, 0.4286], ["Ca", 0.4292, 0.6032, 0.8012], ["Nb", 0.5868, 0.8824, 0.5613], ["Ca", 0.2899, 0.4033, 0.7016], ["Nb", 0.135, 0.6501, 0.696], ["O", 0.6116, 0.4938, 0.895], ["O", 0.8281, 0.4203, 0.6007], ["O", 0.4956, 0.4721, 0.6412], ["O", 0.3378, 0.0851, 0.4443], ["O", 0.1005, 0.5835, 0.8383], ["O", 0.5047, 0.7558, 0.2428], ["O", 0.2519, 0.1449, 0.9255], ["O", 0.3144, 0.4326, 0.1314], ["O", 0.8318, 0.5503, 0.9876], ["Ca", 0.2455, 0.2524, 0.0858], ["Ca", 0.8493, 0.8017, 0.6254], ["Ca", 0.5309, 0.3385, 0.7873], ["Nb", 0.1196, 0.1956, 0.8481], ["O", 0.5743, 0.2618, 0.1655], ["O", 0.6886, 0.9093, 0.689], ["O", 0.621, 0.0464, 0.181], ["O", 0.2315, 0.9623, 0.2695], ["O", 0.6231, 0.0259, 0.9288], ["O", 0.1073, 0.5438, 0.3615], ["Ca", 0.218, 0.5016, 0.9788], ["Ca", 0.955, 0.4705, 0.764], ["O", 0.1483, 0.0753, 0.72], ["Ca", 0.0662, 0.9356, 0.8327], ["Nb", 0.7842, 0.2696, 0.582], ["Nb", 0.7902, 0.5097, 0.141], ["Nb", 0.6303, 0.1461, 0.0446], ["O", 0.2819, 0.5989, 0.6683], ["O", 0.369, 0.4369, 0.8739], ["O", 0.6299, 0.4886, 0.4431], ["O", 0.6753, 0.7495, 0.9737]]}, "run_times": ["r²SCAN and HSE06 on the channel's crystal in our DFT code (8 atoms): 85 s on 16 vCPUs (Intel Xeon).", "melt and quench of the insulator on the channel with PET-MAD, 10 runs (232 atoms): 438 to 1,785 s each on 16 vCPUs (AMD EPYC, Intel Xeon).", "r²SCAN relaxation of the stack in our DFT code, 10 runs (232 atoms): 177 to 424 s each on 16 vCPUs (AMD EPYC, Intel Xeon).", "melt, quench and vibrations of the glass with PET-MAD, on its energy's gradient, 6 runs (98 atoms): 3,261 to 3,719 s each on 4 vCPUs (AMD EPYC).", "r²SCAN relaxation of the glass in our DFT code, 6 runs (98 atoms): 127 to 313 s each on 16 vCPUs (AMD EPYC).", "levels of the glass in our DFT code, once with HSE06 and twice with dielectric-dependent PBE0, 6 runs (98 atoms): 190 to 422 s each on 16 vCPUs (AMD EPYC, Intel Xeon)."]}